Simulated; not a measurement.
{"formula": "AgTaF6", "space_group": "P4_2/mcm", "property": "refractive index and optical absorption", "method": {"name": "r²SCAN by independent particles, moved to HSE06's gap, without excitons, local fields, phonons or spin–orbit coupling", "program": "dft", "known_error": "In our tests on 54 crystals with direct gaps over 1.2 eV, it missed the refractive index measured below the gap by 3% on average, while Abbe numbers were about a quarter too high, and absorption near the edge was often only half the measured."}, "notes": ["The onsets rest on HSE06's gap, which is too narrow in such halides, and leave out excitons, which lower a real edge and so take back part of that error. In our tests on five, that gap lay from 1.5 eV under the measured edge of absorption to 0.3 above it.", "The remaining notes are on the crystal's structure and ground state.", "r²SCAN puts Cu's and Ag's filled d levels too high, so such a compound's gap is typically 1 to 2 eV too narrow, and can close.", "With spin–orbit coupling a gap in r²SCAN is usually too narrow, so it needn't be nearer the real one than the gap without."], "caution": "Some of these results are doubtful; see the notes after them.", "values": {"refractive_index_at_long_wavelengths": 1.57, "electronic_permittivity": 2.48, "refractive_index_at_589_nm": 1.59, "refractive_index_at_589_nm_by_polarisation": {"across c": 1.59, "along c": 1.58}, "birefringence_at_long_wavelengths": 0.007, "birefringence_at_589_nm": 0.007, "abbe_number": 55, "onset_of_direct_absorption_at_1_per_μm_eV": 5.8, "onset_above_band_gap_eV": 0.27, "onset_of_direct_absorption_at_10_per_μm_eV": 5.94, "direct_absorption_at_589_nm_per_μm": 0, "efficiency_of_an_ideal_solar_cell_0.5_μm_thick_by_direct_absorption_percent": 0.0}, "structure": {"cell": {"a": 5.007, "c": 9.383}, "sites": [["Ag", "2b", 0, 0, 0.25], ["Ta", "2c", 0.5, 0.5, 0], ["F", "4i", 0.2303, 0.2303, 0], ["F", "8o", 0.308, 0.308, 0.3575]], "relaxed_in": "r²SCAN", "starting_structure": "a measured one from the Crystallography Open Database"}, "ground_state": {"method": "r²SCAN", "program": "dft", "energy_above_hull_meV_per_atom": 0, "magnetic_order": "none"}, "notes_on_the_results": {"notes": ["Every transition is moved up by 1.58 eV, which makes the least direct gap 5.56 eV, as in HSE06. The band gap in HSE06 is 5.53 eV, and without phonons nothing is absorbed between the two.", "The transition across r²SCAN's least direct gap, at Γ, is weak: its Kane energy 2|p|²/m is 0.01 eV, as a mean over polarisations (0.00 across c and 0.03 along c). No transition at that point up to 3.0 eV higher has a mean Kane energy of 1 eV.", "The polarisations' onsets lie close together: their spread, from where one reaches 1 per μm to where all do, is 0.03 eV.", "Up to 13 eV, the mean ε₂, smoothed, has peaks of 1.5 at 6.1 eV, 0.17 at 7.3 eV and 6.8 at 9.4 eV.", "Spin–orbit coupling, which is left out, narrows the least direct gap by 0.14 eV, and may move the onsets by as much."]}, "run_times": {"this_property": ["HSE06 single point with band energies (16 atoms, 32 k-points, bands at 1 k-point): 18 s on 16 vCPUs (AMD EPYC).", "r²SCAN single point with independent-particle optics, 2 runs (16 atoms, 64 k-points): 7 s (1 k-point for the optics, 39 empty bands) and 2.7 min (60 empty bands) on 4 vCPUs.", "Together these used 16 vCPU-minutes."]}}